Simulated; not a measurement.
{"formula": "CuMoO4", "space_group": "P-1", "property": "refractive index and optical absorption", "method": {"name": "r²SCAN by independent particles, moved to HSE06's gap, without excitons, local fields, phonons or spin–orbit coupling", "program": "dft", "known_error": "We have no test on magnets, and in our tests on 54 other crystals with direct gaps over 1.2 eV, it missed the refractive index measured below the gap by 3% on average."}, "notes": ["The onsets share the error of HSE06's gap. In our tests on nine magnetic oxides of copper, HSE06's gap was always wider than the measured one, by 1.4 eV on average.", "The remaining notes are on the crystal's structure and ground state.", "A non-collinear magnetic order, of which none was calculated, may be lower.", "r²SCAN can choose the wrong magnetic order, or give one to a crystal that really has none."], "caution": "Some of these results are doubtful; see the notes after them.", "values": {"refractive_index_at_long_wavelengths": 2.41, "electronic_permittivity": 5.79, "refractive_index_at_589_nm": 2.53, "refractive_index_at_589_nm_by_polarisation": {"at 35° from c": 2.27, "at 26° from b": 2.59, "at 41° from a": 2.71}, "birefringence_at_long_wavelengths": 0.355, "birefringence_at_589_nm": 0.44, "abbe_number": 14, "onset_of_direct_absorption_at_1_per_μm_eV": 3.37, "onset_above_band_gap_eV": 0.0, "onset_of_direct_absorption_at_10_per_μm_eV": 3.48, "direct_absorption_at_589_nm_per_μm": 0, "efficiency_of_an_ideal_solar_cell_0.5_μm_thick_by_direct_absorption_percent": 1.8}, "structure": {"cell": {"a": 4.743, "b": 4.86, "c": 5.881, "alpha": 88.53, "beta": 80.57, "gamma": 86.95}, "sites": [["Cu", "2i", 0.011, 0.2476, 0.3465], ["Mo", "2i", 0.464, 0.2565, 0.8247], ["O", "2i", 0.2337, 0.9027, 0.3795], ["O", "2i", 0.2482, 0.4317, 0.6466], ["O", "2i", 0.2807, 0.9543, 0.9085], ["O", "2i", 0.2885, 0.4261, 0.1225]], "relaxed_in": "r²SCAN", "starting_structure": "a measured one from the Crystallography Open Database"}, "ground_state": {"method": "r²SCAN", "program": "dft", "energy_above_hull_meV_per_atom": 0, "magnetic_order": "antiferromagnetic"}, "notes_on_the_results": {"notes": ["Every transition is moved up by 2.04 eV, which makes the least direct gap 3.37 eV, as in HSE06. That is also its band gap.", "The transition across r²SCAN's least direct gap is forbidden or nearly so: its Kane energy 2|p|²/m is under 0.01 eV. The first transition at that point whose mean Kane energy is 1 eV or more lies 2.75 eV higher.", "The polarisations' onsets lie close together: their spread, from where one reaches 1 per μm to where all do, is 0.05 eV.", "Up to 10 eV, the mean ε₂, smoothed, has peaks of 5.7 at 3.8 eV and 8.9 at 5.6 eV.", "The shift exceeds the gap that it corrects, so the strength of the absorption near the edge is uncertain. Where that absorption is strong, the index is uncertain too, even at long wavelengths. In a magnet one shift for all transitions is crude, and those within an ion's own shell, which colour many such crystals, are missing.", "The remaining notes are on the crystal's structure and ground state.", "Without a U, the gap in r²SCAN of a compound with moments on an open d shell can be several times too narrow."]}, "run_times": {"this_property": ["HSE06 single point with band energies (24 atoms, 36 k-points, bands at 2 k-points, spin-polarised): 7.0 min on 16 vCPUs (Intel Xeon).", "r²SCAN single point with independent-particle optics, 2 runs (24 atoms, 160 k-points, spin-polarised): 76 s (1 k-point for the optics, 50 empty bands) and 34 min (83 empty bands) on 16 vCPUs (Intel Xeon).", "Together these used 11 vCPU-hours."]}}